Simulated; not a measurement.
{"material": "amorphous Al₀.₆B₀.₄O₁.₅ on GaN", "family": "amorphous insulators on GaN and silicon carbide", "design": {"channel": "GaN", "host": "Al", "guest": "B", "share": 0.4, "nitrogen": 0}, "what": "one periodic stack of amorphous Al₀.₆B₀.₄O₁.₅ and GaN(0001), with two interfaces", "formula": "Al31Ga120B21H18N120O87", "method": "Quenched from the melt with the learned potential PET-MAD, and partly relaxed in r²SCAN with the channel's inner planes held. The barriers use this stack's line-up, HSE06 edges for the channel, and dielectric-dependent PBE0 edges for the vibrating glass. The channel is two mirrored halves, whose backs are capped with hydrogen and face each other across a gap.", "check_against_measurements": {"summary": "Barriers for holes were compared with 18 photoemission values from three groups, mostly of simple oxides on GaN. A change of insulator within one group's values was 0.63 eV off, against 1.03 eV for predicting no change, but among the metal oxides alone it was hardly better than predicting no change. Barriers for electrons failed the same check (1.6 eV off, no better than no change), and oxynitrides, the interface's own dipole and the other properties are unchecked.", "properties": {"barrier for holes": {"bar": "missed, with an error in a change of 0.63 eV, where 0.5 was allowed and predicting no change gives 1.03", "least_change_taken_as_resolved": "0.65 eV"}}, "failed": {"barrier for electrons": "an error in a change of 1.63 eV, against a bar of 0.50 and 1.60 for predicting no change"}}, "known_limit": "Against 12 measured cases on GaN and SiC, ten of this method's conduction edges were within about 0.8 eV, as often high as low. MgO's was about 3 eV too low, and that of an oxide of Al and Ti 1.5 eV too high. So a change in the barrier for electrons between insulators was no better than predicting none.", "caveats": ["By our own rule, a cell is partly crystallised if its cations' strongest Bragg peak is over half a perfect crystal's. Glassy ones have 0.15 to 0.4 of it, and some lie between.", "The hybrid's gaps of these glasses can miss those of real films by about 2 eV either way. Silica's is 9.9 eV against a measured 8.9 (Afanas'ev and Stesmans, 2000), and MgO's barriers on GaN are 2.3 eV for holes and 0.1 for electrons, against a measured 1.2 and 2.8 (Supardan and colleagues, 2019)."], "against_photoemission": "This very pair wasn't compared. In the check's Al₂O₃ on GaN, the insulator's conduction edge over the channel's valence edge is 0.13 eV above the median of 3 series of measurements (whose values span 0.8 eV), and the barrier for holes is within 0.1 eV of the median of 2 series of measurements (whose values span 0.8 eV). In the check's Al₀.₆₄Ti₀.₃₆O₁.₆₈ on GaN, the insulator's conduction edge over the channel's valence edge is 1.55 eV above one group's measured value, and the barrier for holes is 0.66 eV above one group's measured value. This design may miss by another amount.", "quench_ps": 13.8, "partly_crystallised": false, "strongest_bragg_peak_of_the_cations": 0.177, "barriers_ev": {"electrons": 3.528, "holes": 1.642}, "r2scan_gap_at_one_k_point_ev": 1.755, "largest_force_left_ev_angstrom": 0.047, "structure_from_learned_potential": {"lattice_angstrom": [[9.567, 5.524, 0.0], [-9.567, 5.524, 0.0], [0.0, 0.0, 45.388]], "sites_fractional": [["Ga", 0.0039, 0.5033, 0.6176], ["Ga", 0.1685, 0.8368, 0.6153], ["Ga", 0.0014, 0.9967, 0.6186], ["Ga", 0.1618, 0.3268, 0.621], ["Ga", 0.3379, 0.6637, 0.617], ["Ga", 0.3378, 0.1705, 0.6183], ["Ga", 0.5043, 0.5116, 0.6194], ["Ga", 0.6686, 0.8276, 0.6135], ["Ga", 0.5003, 0.0016, 0.6175], ["Ga", 0.6745, 0.3408, 0.6187], ["Ga", 0.835, 0.6645, 0.6173], ["Ga", 0.8231, 0.1563, 0.62], ["N", 0.1718, 0.6681, 0.6027], ["N", 0.3363, 0.0031, 0.6035], ["N", 0.169, 0.1658, 0.6047], ["N", 0.3267, 0.4928, 0.6045], ["N", 0.5029, 0.8332, 0.6042], ["N", 0.5047, 0.3417, 0.606], ["N", 0.6724, 0.667, 0.6017], ["N", 0.8347, 0.9982, 0.6034], ["N", 0.6653, 0.169, 0.6044], ["N", 0.8401, 0.5014, 0.6025], ["N", 0.0005, 0.8299, 0.6031], ["N", 0.9937, 0.3276, 0.607], ["Ga", 0.1668, 0.6665, 0.5604], ["Ga", 0.3338, 0.0008, 0.5605], ["Ga", 0.1671, 0.1668, 0.5616], ["Ga", 0.3319, 0.4981, 0.5614], ["Ga", 0.4998, 0.8333, 0.5604], ["Ga", 0.5011, 0.335, 0.5619], ["Ga", 0.6674, 0.6659, 0.5596], ["Ga", 0.8346, 0.0007, 0.5606], ["Ga", 0.6673, 0.1678, 0.5613], ["Ga", 0.8344, 0.5003, 0.5605], ["Ga", 0.9994, 0.8326, 0.5606], ["Ga", 0.9993, 0.3324, 0.5622], ["N", 0.0, 0.5, 0.5469], ["N", 0.1667, 0.8333, 0.5469], ["N", 0.0, 0.0, 0.5469], ["N", 0.1667, 0.3333, 0.5469], ["N", 0.3333, 0.6667, 0.5469], ["N", 0.3333, 0.1667, 0.5469], ["N", 0.5, 0.5, 0.5469], ["N", 0.6667, 0.8333, 0.5469], ["N", 0.5, 0.0, 0.5469], ["N", 0.6667, 0.3333, 0.5469], ["N", 0.8333, 0.6667, 0.5469], ["N", 0.8333, 0.1667, 0.5469], ["Ga", 0.0, 0.5, 0.5037], ["Ga", 0.1667, 0.8333, 0.5037], ["Ga", 0.0, 0.0, 0.5037], ["Ga", 0.1667, 0.3333, 0.5037], ["Ga", 0.3333, 0.6667, 0.5037], ["Ga", 0.3333, 0.1667, 0.5037], ["Ga", 0.5, 0.5, 0.5037], ["Ga", 0.6667, 0.8333, 0.5037], ["Ga", 0.5, 0.0, 0.5037], ["Ga", 0.6667, 0.3333, 0.5037], ["Ga", 0.8333, 0.6667, 0.5037], ["Ga", 0.8333, 0.1667, 0.5037], ["N", 0.1667, 0.6667, 0.4896], ["N", 0.3333, 1.0, 0.4896], ["N", 0.1667, 0.1667, 0.4896], ["N", 0.3333, 0.5, 0.4896], ["N", 0.5, 0.8333, 0.4896], ["N", 0.5, 0.3333, 0.4896], ["N", 0.6667, 0.6667, 0.4896], ["N", 0.8333, 1.0, 0.4896], ["N", 0.6667, 0.1667, 0.4896], ["N", 0.8333, 0.5, 0.4896], ["N", 0.0, 0.8333, 0.4896], ["N", 1.0, 0.3333, 0.4896], ["Ga", 0.1667, 0.6667, 0.4465], ["Ga", 0.3333, 1.0, 0.4465], ["Ga", 0.1667, 0.1667, 0.4465], ["Ga", 0.3333, 0.5, 0.4465], ["Ga", 0.5, 0.8333, 0.4465], ["Ga", 0.5, 0.3333, 0.4465], ["Ga", 0.6667, 0.6667, 0.4465], ["Ga", 0.8333, 1.0, 0.4465], ["Ga", 0.6667, 0.1667, 0.4465], ["Ga", 0.8333, 0.5, 0.4465], ["Ga", 0.0, 0.8333, 0.4465], ["Ga", 1.0, 0.3333, 0.4465], ["N", 0.0, 0.5, 0.4324], ["N", 0.1667, 0.8333, 0.4324], ["N", 0.0, 0.0, 0.4324], ["N", 0.1667, 0.3333, 0.4324], ["N", 0.3333, 0.6667, 0.4324], ["N", 0.3333, 0.1667, 0.4324], ["N", 0.5, 0.5, 0.4324], ["N", 0.6667, 0.8333, 0.4324], ["N", 0.5, 0.0, 0.4324], ["N", 0.6667, 0.3333, 0.4324], ["N", 0.8333, 0.6667, 0.4324], ["N", 0.8333, 0.1667, 0.4324], ["Ga", 0.0, 0.5, 0.3893], ["Ga", 0.1667, 0.8333, 0.3893], ["Ga", 0.0, 0.0, 0.3893], ["Ga", 0.1667, 0.3333, 0.3893], ["Ga", 0.3333, 0.6667, 0.3893], ["Ga", 0.3333, 0.1667, 0.3893], ["Ga", 0.5, 0.5, 0.3893], ["Ga", 0.6667, 0.8333, 0.3893], ["Ga", 0.5, 0.0, 0.3893], ["Ga", 0.6667, 0.3333, 0.3893], ["Ga", 0.8333, 0.6667, 0.3893], ["Ga", 0.8333, 0.1667, 0.3893], ["N", 0.1667, 0.6667, 0.3752], ["N", 0.3333, 1.0, 0.3752], ["N", 0.1667, 0.1667, 0.3752], ["N", 0.3333, 0.5, 0.3752], ["N", 0.5, 0.8333, 0.3752], ["N", 0.5, 0.3333, 0.3752], ["N", 0.6667, 0.6667, 0.3752], ["N", 0.8333, 1.0, 0.3752], ["N", 0.6667, 0.1667, 0.3752], ["N", 0.8333, 0.5, 0.3752], ["N", 0.0, 0.8333, 0.3752], ["N", 1.0, 0.3333, 0.3752], ["H", 0.3333, 1.0, 0.3527], ["H", 0.1667, 0.1667, 0.3527], ["H", 0.3333, 0.5, 0.3527], ["H", 0.5, 0.8333, 0.3527], ["H", 0.6667, 0.6667, 0.3527], ["H", 0.6667, 0.1667, 0.3527], ["H", 0.8333, 0.5, 0.3527], ["H", 0.0, 0.8333, 0.3527], ["H", 1.0, 0.3333, 0.3527], ["Ga", 0.0001, 0.4947, 0.9997], ["Ga", 0.1738, 0.831, 0.999], ["Ga", 0.003, 0.0042, 0.0009], ["Ga", 0.1704, 0.3385, 0.9965], ["Ga", 0.3342, 0.6693, 0.9997], ["Ga", 0.3274, 0.1597, 0.0006], ["Ga", 0.5004, 0.5025, 0.9996], ["Ga", 0.6669, 0.8306, 0.0023], ["Ga", 0.5014, 0.0033, 0.0023], ["Ga", 0.6642, 0.3286, 0.0028], ["Ga", 0.8349, 0.6608, 0.9996], ["Ga", 0.8297, 0.1624, 0.0012], ["N", 0.1651, 0.6618, 0.0141], ["N", 0.3329, 0.9969, 0.016], ["N", 0.1658, 0.1692, 0.0147], ["N", 0.336, 0.5035, 0.0135], ["N", 0.5023, 0.8347, 0.014], ["N", 0.4957, 0.3324, 0.0128], ["N", 0.6697, 0.6643, 0.0141], ["N", 0.8326, 0.9963, 0.0148], ["N", 0.668, 0.1653, 0.0164], ["N", 0.8339, 0.4973, 0.015], ["N", 0.003, 0.8326, 0.0113], ["N", 0.9983, 0.3271, 0.0134], ["Ga", 0.1664, 0.6659, 0.0569], ["Ga", 0.3329, 0.9995, 0.0579], ["Ga", 0.1668, 0.168, 0.0571], ["Ga", 0.3329, 0.4998, 0.0566], ["Ga", 0.4997, 0.8333, 0.0574], ["Ga", 0.4988, 0.3331, 0.0569], ["Ga", 0.6671, 0.6657, 0.0574], ["Ga", 0.8337, 0.0, 0.0577], ["Ga", 0.6672, 0.1664, 0.0584], ["Ga", 0.8342, 0.4999, 0.0574], ["Ga", 0.001, 0.8334, 0.0562], ["Ga", 0.0005, 0.3327, 0.0566], ["N", 0.0, 0.5, 0.0713], ["N", 0.1667, 0.8333, 0.0713], ["N", 0.0, 0.0, 0.0713], ["N", 0.1667, 0.3333, 0.0713], ["N", 0.3333, 0.6667, 0.0713], ["N", 0.3333, 0.1667, 0.0713], ["N", 0.5, 0.5, 0.0713], ["N", 0.6667, 0.8333, 0.0713], ["N", 0.5, 0.0, 0.0713], ["N", 0.6667, 0.3333, 0.0713], ["N", 0.8333, 0.6667, 0.0713], ["N", 0.8333, 0.1667, 0.0713], ["Ga", 0.0, 0.5, 0.1144], ["Ga", 0.1667, 0.8333, 0.1144], ["Ga", 0.0, 0.0, 0.1144], ["Ga", 0.1667, 0.3333, 0.1144], ["Ga", 0.3333, 0.6667, 0.1144], ["Ga", 0.3333, 0.1667, 0.1144], ["Ga", 0.5, 0.5, 0.1144], ["Ga", 0.6667, 0.8333, 0.1144], ["Ga", 0.5, 0.0, 0.1144], ["Ga", 0.6667, 0.3333, 0.1144], ["Ga", 0.8333, 0.6667, 0.1144], ["Ga", 0.8333, 0.1667, 0.1144], ["N", 0.1667, 0.6667, 0.1285], ["N", 0.3333, 1.0, 0.1285], ["N", 0.1667, 0.1667, 0.1285], ["N", 0.3333, 0.5, 0.1285], ["N", 0.5, 0.8333, 0.1285], ["N", 0.5, 0.3333, 0.1285], ["N", 0.6667, 0.6667, 0.1285], ["N", 0.8333, 1.0, 0.1285], ["N", 0.6667, 0.1667, 0.1285], ["N", 0.8333, 0.5, 0.1285], ["N", 0.0, 0.8333, 0.1285], ["N", 1.0, 0.3333, 0.1285], ["Ga", 0.1667, 0.6667, 0.1717], ["Ga", 0.3333, 1.0, 0.1717], ["Ga", 0.1667, 0.1667, 0.1717], ["Ga", 0.3333, 0.5, 0.1717], ["Ga", 0.5, 0.8333, 0.1717], ["Ga", 0.5, 0.3333, 0.1717], ["Ga", 0.6667, 0.6667, 0.1717], ["Ga", 0.8333, 1.0, 0.1717], ["Ga", 0.6667, 0.1667, 0.1717], ["Ga", 0.8333, 0.5, 0.1717], ["Ga", 0.0, 0.8333, 0.1717], ["Ga", 1.0, 0.3333, 0.1717], ["N", 0.0, 0.5, 0.1858], ["N", 0.1667, 0.8333, 0.1858], ["N", 0.0, 0.0, 0.1858], ["N", 0.1667, 0.3333, 0.1858], ["N", 0.3333, 0.6667, 0.1858], ["N", 0.3333, 0.1667, 0.1858], ["N", 0.5, 0.5, 0.1858], ["N", 0.6667, 0.8333, 0.1858], ["N", 0.5, 0.0, 0.1858], ["N", 0.6667, 0.3333, 0.1858], ["N", 0.8333, 0.6667, 0.1858], ["N", 0.8333, 0.1667, 0.1858], ["Ga", 0.0, 0.5, 0.2289], ["Ga", 0.1667, 0.8333, 0.2289], ["Ga", 0.0, 0.0, 0.2289], ["Ga", 0.1667, 0.3333, 0.2289], ["Ga", 0.3333, 0.6667, 0.2289], ["Ga", 0.3333, 0.1667, 0.2289], ["Ga", 0.5, 0.5, 0.2289], ["Ga", 0.6667, 0.8333, 0.2289], ["Ga", 0.5, 0.0, 0.2289], ["Ga", 0.6667, 0.3333, 0.2289], ["Ga", 0.8333, 0.6667, 0.2289], ["Ga", 0.8333, 0.1667, 0.2289], ["N", 0.1667, 0.6667, 0.243], ["N", 0.3333, 1.0, 0.243], ["N", 0.1667, 0.1667, 0.243], ["N", 0.3333, 0.5, 0.243], ["N", 0.5, 0.8333, 0.243], ["N", 0.5, 0.3333, 0.243], ["N", 0.6667, 0.6667, 0.243], ["N", 0.8333, 1.0, 0.243], ["N", 0.6667, 0.1667, 0.243], ["N", 0.8333, 0.5, 0.243], ["N", 0.0, 0.8333, 0.243], ["N", 1.0, 0.3333, 0.243], ["H", 0.3333, 1.0, 0.2655], ["H", 0.1667, 0.1667, 0.2655], ["H", 0.3333, 0.5, 0.2655], ["H", 0.5, 0.8333, 0.2655], ["H", 0.6667, 0.6667, 0.2655], ["H", 0.6667, 0.1667, 0.2655], ["H", 0.8333, 0.5, 0.2655], ["H", 0.0, 0.8333, 0.2655], ["H", 1.0, 0.3333, 0.2655], ["O", 0.7788, 0.305, 0.92], ["Al", 0.5668, 0.2198, 0.7356], ["O", 0.5205, 0.7855, 0.8986], ["Al", 0.7157, 0.9285, 0.8228], ["O", 0.4577, 0.8311, 0.7608], ["Al", 0.8098, 0.5169, 0.7347], ["O", 0.9787, 0.0513, 0.7699], ["B", 0.051, 0.2593, 0.6827], ["O", 0.4029, 0.5554, 0.7699], ["O", 0.1596, 0.1407, 0.9081], ["O", 0.187, 0.9913, 0.7027], ["Al", 0.2622, 0.3239, 0.8196], ["B", 0.2891, 0.4414, 0.7618], ["O", 0.2279, 0.4201, 0.7342], ["Al", 0.4142, 0.7666, 0.6891], ["B", 0.6259, 0.6977, 0.9452], ["Al", 0.4168, 0.3932, 0.8923], ["O", 0.4624, 0.5419, 0.8683], ["O", 0.3641, 0.688, 0.9588], ["Al", 0.8726, 0.7886, 0.8389], ["O", 0.018, 0.9609, 0.8562], ["O", 0.86, 0.0063, 0.9055], ["B", 0.9615, 0.9315, 0.7843], ["O", 0.7583, 0.0639, 0.6561], ["Al", 0.6162, 0.0071, 0.7595], ["B", 0.8562, 0.284, 0.743], ["O", 0.4663, 0.3761, 0.681], ["Al", 0.516, 0.5515, 0.6872], ["Al", 0.9134, 0.0665, 0.7339], ["O", 0.9888, 0.3147, 0.81], ["O", 0.647, 0.0121, 0.85], ["O", 0.9951, 0.4685, 0.8462], ["Al", 0.3398, 0.8833, 0.7466], ["O", 0.987, 0.8464, 0.9148], ["O", 0.9675, 0.3155, 0.6864], ["B", 0.2958, 0.7303, 0.8351], ["O", 0.0004, 0.0567, 0.9609], ["O", 0.7238, 0.9581, 0.7383], ["O", 0.8822, 0.0629, 0.8439], ["O", 0.6228, 0.0238, 0.9117], ["Al", 0.1799, 0.1563, 0.9455], ["O", 0.8641, 0.8804, 0.8067], ["Al", 0.9942, 0.4759, 0.6982], ["O", 0.1058, 0.1527, 0.8212], ["O", 0.8972, 0.9126, 0.7155], ["O", 0.6923, 0.053, 0.7955], ["O", 0.1973, 0.8289, 0.6572], ["B", 0.2794, 0.7352, 0.9421], ["Al", 0.7736, 0.0624, 0.8784], ["Al", 0.7151, 0.8285, 0.7127], ["O", 0.603, 0.8701, 0.686], ["O", 0.3616, 0.8744, 0.707], ["B", 0.0501, 0.3968, 0.8335], ["O", 0.3984, 0.2435, 0.8729], ["Al", 0.0429, 0.9962, 0.6915], ["O", 0.0552, 0.5732, 0.6578], ["B", 0.6812, 0.455, 0.8941], ["O", 0.5046, 0.045, 0.963], ["Al", 0.8448, 0.6983, 0.9239], ["O", 0.8598, 0.5266, 0.6959], ["O", 0.1681, 0.7852, 0.7558], ["O", 0.5176, 0.6175, 0.6516], ["B", 0.7895, 0.5054, 0.6688], ["O", 0.393, 0.6055, 0.7037], ["O", 0.9681, 0.496, 0.9591], ["O", 0.6409, 0.394, 0.7422], ["O", 0.1831, 0.4054, 0.8446], ["B", 0.364, 0.1181, 0.8874], ["O", 0.7907, 0.6156, 0.6557], ["O", 0.3222, 0.8671, 0.8304], ["O", 0.669, 0.3144, 0.963], ["O", 0.1513, 0.4485, 0.9624], ["Al", 0.3451, 0.9892, 0.9432], ["O", 0.7156, 0.1908, 0.7406], ["O", 0.5173, 0.5796, 0.958], ["O", 0.2872, 0.6571, 0.8107], ["Al", 0.0269, 0.221, 0.7851], ["O", 0.2136, 0.3319, 0.7818], ["B", 0.0781, 0.491, 0.9406], ["O", 0.4259, 0.348, 0.8212], ["B", 0.6306, 0.9835, 0.667], ["O", 0.3037, 0.9965, 0.8708], ["Al", 0.835, 0.0055, 0.9439], ["O", 0.9172, 0.6685, 0.7529], ["Al", 0.5286, 0.2958, 0.8393], ["Al", 0.5992, 0.7045, 0.8811], ["Al", 0.6428, 0.1307, 0.8236], ["Al", 0.3198, 0.4997, 0.9464], ["O", 0.939, 0.2291, 0.7515], ["Al", 0.8377, 0.4693, 0.84], ["B", 0.0048, 0.0632, 0.8399], ["O", 0.2904, 0.6839, 0.863], ["O", 0.1486, 0.2966, 0.6607], ["B", 0.1811, 0.6967, 0.6588], ["O", 0.3781, 0.8589, 0.9223], ["O", 0.368, 0.1461, 0.658], ["O", 0.4715, 0.1726, 0.7016], ["O", 0.4732, 0.0596, 0.7551], ["O", 0.7383, 0.7947, 0.8583], ["O", 0.4729, 0.1093, 0.8333], ["O", 0.1713, 0.5765, 0.709], ["Al", 0.4356, 0.7061, 0.7887], ["O", 0.9844, 0.9576, 0.6562], ["O", 0.8136, 0.5399, 0.9073], ["B", 0.0432, 0.7738, 0.7613], ["O", 0.6994, 0.313, 0.8218], ["B", 0.506, 0.8888, 0.9102], ["O", 0.3052, 0.4536, 0.9085], ["O", 0.5699, 0.4287, 0.9106], ["O", 0.1726, 0.6231, 0.9272], ["O", 0.678, 0.4137, 0.8658], ["O", 0.0459, 0.8815, 0.7782], ["B", 0.895, 0.3153, 0.905], ["Al", 0.6588, 0.1572, 0.9422], ["O", 0.9118, 0.4218, 0.7367], ["O", 0.7272, 0.3719, 0.6577], ["B", 0.3611, 0.9854, 0.8451], ["O", 0.8774, 0.6398, 0.8358], ["O", 0.6809, 0.6974, 0.9176], ["O", 0.6989, 0.8289, 0.9595], ["O", 0.813, 0.62, 0.9592], ["O", 0.7856, 0.1191, 0.9607], ["B", 0.4418, 0.2456, 0.6806], ["O", 0.8698, 0.2409, 0.8805], ["O", 0.0225, 0.3923, 0.9167], ["O", 0.6523, 0.6545, 0.7098], ["O", 0.3056, 0.6919, 0.6573], ["B", 0.2596, 0.5307, 0.7161], ["Al", 0.2897, 0.5341, 0.873], ["Al", 0.3227, 0.9897, 0.6847], ["O", 0.261, 0.0729, 0.9638], ["Al", 0.8047, 0.4537, 0.9435], ["O", 0.2809, 0.3252, 0.9625], ["O", 0.4021, 0.1175, 0.9153], ["O", 0.0369, 0.156, 0.7027], ["Al", 0.0142, 0.9901, 0.8955], ["O", 0.5793, 0.7764, 0.8106], ["O", 0.2316, 0.8205, 0.9606], ["O", 0.5101, 0.9861, 0.6586]]}, "structure_after_r2scan": {"lattice_angstrom": [[9.567, 5.524, 0.0], [-9.567, 5.524, 0.0], [0.0, 0.0, 45.388]], "sites_fractional": [["Ga", 0.0029, 0.504, 0.6177], ["Ga", 0.1677, 0.8373, 0.6157], ["Ga", 0.0001, 0.9972, 0.6186], ["Ga", 0.1602, 0.327, 0.6211], ["Ga", 0.3368, 0.6642, 0.6174], ["Ga", 0.3366, 0.1706, 0.6186], ["Ga", 0.5025, 0.5119, 0.6196], ["Ga", 0.6687, 0.829, 0.6142], ["Ga", 0.4998, 0.0019, 0.6177], ["Ga", 0.673, 0.3412, 0.6189], ["Ga", 0.8334, 0.665, 0.6176], ["Ga", 0.8224, 0.1562, 0.6199], ["N", 0.1712, 0.6691, 0.6029], ["N", 0.3356, 0.0032, 0.6037], ["N", 0.1682, 0.1664, 0.6049], ["N", 0.3252, 0.4933, 0.6046], ["N", 0.5022, 0.8334, 0.6043], ["N", 0.5032, 0.3417, 0.6061], ["N", 0.6708, 0.6675, 0.6019], ["N", 0.834, 0.9989, 0.6032], ["N", 0.6645, 0.1695, 0.6045], ["N", 0.839, 0.5018, 0.6028], ["N", 0.9999, 0.8303, 0.6033], ["N", 0.9927, 0.3283, 0.6068], ["Ga", 0.1668, 0.6667, 0.5606], ["Ga", 0.3337, 0.0008, 0.5607], ["Ga", 0.167, 0.167, 0.5618], ["Ga", 0.3316, 0.4982, 0.5616], ["Ga", 0.4998, 0.8332, 0.5606], ["Ga", 0.5009, 0.3351, 0.5621], ["Ga", 0.6674, 0.6662, 0.5599], ["Ga", 0.8344, 0.0006, 0.5606], ["Ga", 0.6671, 0.1679, 0.5615], ["Ga", 0.8343, 0.5004, 0.5607], ["Ga", 0.9993, 0.8326, 0.5608], ["Ga", 0.9991, 0.3325, 0.5623], ["N", 0.0, 0.5, 0.5469], ["N", 0.1667, 0.8333, 0.5469], ["N", 0.0, 0.0, 0.5469], ["N", 0.1667, 0.3333, 0.5469], ["N", 0.3333, 0.6667, 0.5469], ["N", 0.3333, 0.1667, 0.5469], ["N", 0.5, 0.5, 0.5469], ["N", 0.6667, 0.8333, 0.5469], ["N", 0.5, 0.0, 0.5469], ["N", 0.6667, 0.3333, 0.5469], ["N", 0.8333, 0.6667, 0.5469], ["N", 0.8333, 0.1667, 0.5469], ["Ga", 0.0, 0.5, 0.5037], ["Ga", 0.1667, 0.8333, 0.5037], ["Ga", 0.0, 0.0, 0.5037], ["Ga", 0.1667, 0.3333, 0.5037], ["Ga", 0.3333, 0.6667, 0.5037], ["Ga", 0.3333, 0.1667, 0.5037], ["Ga", 0.5, 0.5, 0.5037], ["Ga", 0.6667, 0.8333, 0.5037], ["Ga", 0.5, 0.0, 0.5037], ["Ga", 0.6667, 0.3333, 0.5037], ["Ga", 0.8333, 0.6667, 0.5037], ["Ga", 0.8333, 0.1667, 0.5037], ["N", 0.1667, 0.6667, 0.4896], ["N", 0.3333, 1.0, 0.4896], ["N", 0.1667, 0.1667, 0.4896], ["N", 0.3333, 0.5, 0.4896], ["N", 0.5, 0.8333, 0.4896], ["N", 0.5, 0.3333, 0.4896], ["N", 0.6667, 0.6667, 0.4896], ["N", 0.8333, 1.0, 0.4896], ["N", 0.6667, 0.1667, 0.4896], ["N", 0.8333, 0.5, 0.4896], ["N", 0.0, 0.8333, 0.4896], ["N", 1.0, 0.3333, 0.4896], ["Ga", 0.1667, 0.6667, 0.4465], ["Ga", 0.3333, 1.0, 0.4465], ["Ga", 0.1667, 0.1667, 0.4465], ["Ga", 0.3333, 0.5, 0.4465], ["Ga", 0.5, 0.8333, 0.4465], ["Ga", 0.5, 0.3333, 0.4465], ["Ga", 0.6667, 0.6667, 0.4465], ["Ga", 0.8333, 1.0, 0.4465], ["Ga", 0.6667, 0.1667, 0.4465], ["Ga", 0.8333, 0.5, 0.4465], ["Ga", 0.0, 0.8333, 0.4465], ["Ga", 1.0, 0.3333, 0.4465], ["N", 0.0, 0.5, 0.4324], ["N", 0.1667, 0.8333, 0.4324], ["N", 0.0, 0.0, 0.4324], ["N", 0.1667, 0.3333, 0.4324], ["N", 0.3333, 0.6667, 0.4324], ["N", 0.3333, 0.1667, 0.4324], ["N", 0.5, 0.5, 0.4324], ["N", 0.6667, 0.8333, 0.4324], ["N", 0.5, 0.0, 0.4324], ["N", 0.6667, 0.3333, 0.4324], ["N", 0.8333, 0.6667, 0.4324], ["N", 0.8333, 0.1667, 0.4324], ["Ga", 0.0, 0.5, 0.3893], ["Ga", 0.1667, 0.8333, 0.3893], ["Ga", 0.0, 0.0, 0.3893], ["Ga", 0.1667, 0.3333, 0.3893], ["Ga", 0.3333, 0.6667, 0.3893], ["Ga", 0.3333, 0.1667, 0.3893], ["Ga", 0.5, 0.5, 0.3893], ["Ga", 0.6667, 0.8333, 0.3893], ["Ga", 0.5, 0.0, 0.3893], ["Ga", 0.6667, 0.3333, 0.3893], ["Ga", 0.8333, 0.6667, 0.3893], ["Ga", 0.8333, 0.1667, 0.3893], ["N", 0.1667, 0.6667, 0.3752], ["N", 0.3333, 1.0, 0.3752], ["N", 0.1667, 0.1667, 0.3752], ["N", 0.3333, 0.5, 0.3752], ["N", 0.5, 0.8333, 0.3752], ["N", 0.5, 0.3333, 0.3752], ["N", 0.6667, 0.6667, 0.3752], ["N", 0.8333, 1.0, 0.3752], ["N", 0.6667, 0.1667, 0.3752], ["N", 0.8333, 0.5, 0.3752], ["N", 0.0, 0.8333, 0.3752], ["N", 1.0, 0.3333, 0.3752], ["H", 0.3333, 1.0, 0.3527], ["H", 0.1667, 0.1667, 0.3527], ["H", 0.3333, 0.5, 0.3527], ["H", 0.5, 0.8333, 0.3527], ["H", 0.6667, 0.6667, 0.3527], ["H", 0.6667, 0.1667, 0.3527], ["H", 0.8333, 0.5, 0.3527], ["H", 0.0, 0.8333, 0.3527], ["H", 1.0, 0.3333, 0.3527], ["Ga", 0.9996, 0.4965, 0.9994], ["Ga", 0.1726, 0.8325, 0.9989], ["Ga", 0.0024, 0.0059, 0.0007], ["Ga", 0.1697, 0.3403, 0.9965], ["Ga", 0.3334, 0.6713, 0.9995], ["Ga", 0.3263, 0.1611, 0.0004], ["Ga", 0.4994, 0.5039, 0.9994], ["Ga", 0.6666, 0.8321, 0.0022], ["Ga", 0.5008, 0.0053, 0.002], ["Ga", 0.6639, 0.3307, 0.0027], ["Ga", 0.834, 0.6622, 0.9995], ["Ga", 0.8288, 0.1639, 0.001], ["N", 0.1647, 0.6636, 0.014], ["N", 0.3321, 0.9984, 0.0158], ["N", 0.1654, 0.1708, 0.0147], ["N", 0.3354, 0.5054, 0.0135], ["N", 0.5019, 0.8366, 0.0139], ["N", 0.4949, 0.3338, 0.0127], ["N", 0.6688, 0.6656, 0.014], ["N", 0.8321, 0.998, 0.0147], ["N", 0.6675, 0.1671, 0.0163], ["N", 0.8338, 0.4991, 0.0149], ["N", 0.0023, 0.8342, 0.0113], ["N", 0.9975, 0.3288, 0.0133], ["Ga", 0.1663, 0.6661, 0.0569], ["Ga", 0.3328, 0.9997, 0.0578], ["Ga", 0.1667, 0.1681, 0.057], ["Ga", 0.3329, 0.5001, 0.0565], ["Ga", 0.4997, 0.8336, 0.0572], ["Ga", 0.4986, 0.3333, 0.0568], ["Ga", 0.667, 0.6659, 0.0572], ["Ga", 0.8335, 0.0003, 0.0576], ["Ga", 0.6671, 0.1665, 0.0583], ["Ga", 0.8342, 0.5002, 0.0573], ["Ga", 0.0009, 0.8335, 0.0562], ["Ga", 0.0003, 0.3328, 0.0565], ["N", 0.0, 0.5, 0.0713], ["N", 0.1667, 0.8333, 0.0713], ["N", 0.0, 0.0, 0.0713], ["N", 0.1667, 0.3333, 0.0713], ["N", 0.3333, 0.6667, 0.0713], ["N", 0.3333, 0.1667, 0.0713], ["N", 0.5, 0.5, 0.0713], ["N", 0.6667, 0.8333, 0.0713], ["N", 0.5, 0.0, 0.0713], ["N", 0.6667, 0.3333, 0.0713], ["N", 0.8333, 0.6667, 0.0713], ["N", 0.8333, 0.1667, 0.0713], ["Ga", 0.0, 0.5, 0.1144], ["Ga", 0.1667, 0.8333, 0.1144], ["Ga", 0.0, 0.0, 0.1144], ["Ga", 0.1667, 0.3333, 0.1144], ["Ga", 0.3333, 0.6667, 0.1144], ["Ga", 0.3333, 0.1667, 0.1144], ["Ga", 0.5, 0.5, 0.1144], ["Ga", 0.6667, 0.8333, 0.1144], ["Ga", 0.5, 0.0, 0.1144], ["Ga", 0.6667, 0.3333, 0.1144], ["Ga", 0.8333, 0.6667, 0.1144], ["Ga", 0.8333, 0.1667, 0.1144], ["N", 0.1667, 0.6667, 0.1285], ["N", 0.3333, 1.0, 0.1285], ["N", 0.1667, 0.1667, 0.1285], ["N", 0.3333, 0.5, 0.1285], ["N", 0.5, 0.8333, 0.1285], ["N", 0.5, 0.3333, 0.1285], ["N", 0.6667, 0.6667, 0.1285], ["N", 0.8333, 1.0, 0.1285], ["N", 0.6667, 0.1667, 0.1285], ["N", 0.8333, 0.5, 0.1285], ["N", 0.0, 0.8333, 0.1285], ["N", 1.0, 0.3333, 0.1285], ["Ga", 0.1667, 0.6667, 0.1717], ["Ga", 0.3333, 1.0, 0.1717], ["Ga", 0.1667, 0.1667, 0.1717], ["Ga", 0.3333, 0.5, 0.1717], ["Ga", 0.5, 0.8333, 0.1717], ["Ga", 0.5, 0.3333, 0.1717], ["Ga", 0.6667, 0.6667, 0.1717], ["Ga", 0.8333, 1.0, 0.1717], ["Ga", 0.6667, 0.1667, 0.1717], ["Ga", 0.8333, 0.5, 0.1717], ["Ga", 0.0, 0.8333, 0.1717], ["Ga", 1.0, 0.3333, 0.1717], ["N", 0.0, 0.5, 0.1858], ["N", 0.1667, 0.8333, 0.1858], ["N", 0.0, 0.0, 0.1858], ["N", 0.1667, 0.3333, 0.1858], ["N", 0.3333, 0.6667, 0.1858], ["N", 0.3333, 0.1667, 0.1858], ["N", 0.5, 0.5, 0.1858], ["N", 0.6667, 0.8333, 0.1858], ["N", 0.5, 0.0, 0.1858], ["N", 0.6667, 0.3333, 0.1858], ["N", 0.8333, 0.6667, 0.1858], ["N", 0.8333, 0.1667, 0.1858], ["Ga", 0.0, 0.5, 0.2289], ["Ga", 0.1667, 0.8333, 0.2289], ["Ga", 0.0, 0.0, 0.2289], ["Ga", 0.1667, 0.3333, 0.2289], ["Ga", 0.3333, 0.6667, 0.2289], ["Ga", 0.3333, 0.1667, 0.2289], ["Ga", 0.5, 0.5, 0.2289], ["Ga", 0.6667, 0.8333, 0.2289], ["Ga", 0.5, 0.0, 0.2289], ["Ga", 0.6667, 0.3333, 0.2289], ["Ga", 0.8333, 0.6667, 0.2289], ["Ga", 0.8333, 0.1667, 0.2289], ["N", 0.1667, 0.6667, 0.243], ["N", 0.3333, 1.0, 0.243], ["N", 0.1667, 0.1667, 0.243], ["N", 0.3333, 0.5, 0.243], ["N", 0.5, 0.8333, 0.243], ["N", 0.5, 0.3333, 0.243], ["N", 0.6667, 0.6667, 0.243], ["N", 0.8333, 1.0, 0.243], ["N", 0.6667, 0.1667, 0.243], ["N", 0.8333, 0.5, 0.243], ["N", 0.0, 0.8333, 0.243], ["N", 1.0, 0.3333, 0.243], ["H", 0.3333, 1.0, 0.2655], ["H", 0.1667, 0.1667, 0.2655], ["H", 0.3333, 0.5, 0.2655], ["H", 0.5, 0.8333, 0.2655], ["H", 0.6667, 0.6667, 0.2655], ["H", 0.6667, 0.1667, 0.2655], ["H", 0.8333, 0.5, 0.2655], ["H", 0.0, 0.8333, 0.2655], ["H", 1.0, 0.3333, 0.2655], ["O", 0.7775, 0.3091, 0.9197], ["Al", 0.5602, 0.2193, 0.736], ["O", 0.5203, 0.7903, 0.8988], ["Al", 0.7128, 0.932, 0.8225], ["O", 0.453, 0.8314, 0.7608], ["Al", 0.8033, 0.5168, 0.7353], ["O", 0.975, 0.054, 0.77], ["B", 0.0445, 0.26, 0.6828], ["O", 0.4002, 0.5573, 0.7697], ["O", 0.1562, 0.144, 0.9079], ["O", 0.1783, 0.9921, 0.7031], ["Al", 0.2584, 0.3256, 0.8196], ["B", 0.2838, 0.4448, 0.7619], ["O", 0.2201, 0.4255, 0.7347], ["Al", 0.4114, 0.7712, 0.6892], ["B", 0.6234, 0.7005, 0.9452], ["Al", 0.4155, 0.3964, 0.8921], ["O", 0.4609, 0.5452, 0.8682], ["O", 0.3625, 0.6917, 0.9585], ["Al", 0.8686, 0.7902, 0.8388], ["O", 0.0144, 0.9629, 0.8563], ["O", 0.8571, 0.009, 0.9054], ["B", 0.9581, 0.9341, 0.7843], ["O", 0.7569, 0.0638, 0.656], ["Al", 0.6105, 0.0077, 0.7597], ["B", 0.8491, 0.2835, 0.7431], ["O", 0.4567, 0.3748, 0.6818], ["Al", 0.5075, 0.5507, 0.6879], ["Al", 0.907, 0.0663, 0.7342], ["O", 0.9851, 0.3176, 0.8101], ["O", 0.6442, 0.0152, 0.85], ["O", 0.9924, 0.4714, 0.8466], ["Al", 0.3343, 0.8829, 0.747], ["O", 0.9844, 0.8508, 0.9154], ["O", 0.9627, 0.3182, 0.6863], ["B", 0.2954, 0.733, 0.835], ["O", 0.9987, 0.0599, 0.9609], ["O", 0.7178, 0.9574, 0.7388], ["O", 0.8785, 0.0649, 0.8438], ["O", 0.62, 0.0289, 0.9115], ["Al", 0.1779, 0.1595, 0.9453], ["O", 0.8614, 0.8836, 0.8067], ["Al", 0.9877, 0.477, 0.6986], ["O", 0.1027, 0.155, 0.8213], ["O", 0.8904, 0.9119, 0.7157], ["O", 0.6894, 0.0565, 0.7954], ["O", 0.1929, 0.8296, 0.6577], ["B", 0.2779, 0.7388, 0.9418], ["Al", 0.7719, 0.0651, 0.878], ["Al", 0.7085, 0.8266, 0.7137], ["O", 0.6005, 0.8706, 0.6864], ["O", 0.3563, 0.8763, 0.7072], ["B", 0.0471, 0.3999, 0.8337], ["O", 0.3955, 0.2462, 0.8727], ["Al", 0.0345, 0.9958, 0.6916], ["O", 0.0504, 0.5742, 0.6577], ["B", 0.6784, 0.4579, 0.894], ["O", 0.5032, 0.0495, 0.9629], ["Al", 0.8417, 0.7015, 0.9238], ["O", 0.8531, 0.5268, 0.6963], ["O", 0.1629, 0.7851, 0.7559], ["O", 0.5126, 0.6151, 0.6519], ["B", 0.7839, 0.5072, 0.6692], ["O", 0.3864, 0.6082, 0.7038], ["O", 0.9668, 0.4992, 0.9589], ["O", 0.6347, 0.393, 0.7425], ["O", 0.18, 0.4075, 0.8447], ["B", 0.3626, 0.121, 0.8872], ["O", 0.7898, 0.6193, 0.6559], ["O", 0.3235, 0.8705, 0.8301], ["O", 0.6692, 0.3176, 0.963], ["O", 0.1507, 0.4533, 0.9626], ["Al", 0.3439, 0.9932, 0.943], ["O", 0.7088, 0.1896, 0.74], ["O", 0.5144, 0.5831, 0.9581], ["O", 0.2854, 0.6582, 0.8107], ["Al", 0.0227, 0.224, 0.7852], ["O", 0.2091, 0.335, 0.7818], ["B", 0.0769, 0.4938, 0.9405], ["O", 0.4222, 0.3502, 0.8209], ["B", 0.6294, 0.9837, 0.6672], ["O", 0.3041, 0.9997, 0.8706], ["Al", 0.8336, 0.0085, 0.9437], ["O", 0.9114, 0.6692, 0.753], ["Al", 0.5262, 0.2995, 0.839], ["Al", 0.5965, 0.7081, 0.8811], ["Al", 0.6416, 0.1347, 0.8236], ["Al", 0.318, 0.5023, 0.9461], ["O", 0.9325, 0.2294, 0.7516], ["Al", 0.8358, 0.4729, 0.84], ["B", 0.0012, 0.0652, 0.8399], ["O", 0.29, 0.6869, 0.8631], ["O", 0.142, 0.2958, 0.6608], ["B", 0.1767, 0.697, 0.6594], ["O", 0.3761, 0.8625, 0.9221], ["O", 0.3616, 0.1455, 0.6584], ["O", 0.4634, 0.1715, 0.7022], ["O", 0.4671, 0.0593, 0.7554], ["O", 0.7357, 0.7956, 0.8585], ["O", 0.4718, 0.1133, 0.833], ["O", 0.1646, 0.5811, 0.7089], ["Al", 0.4334, 0.7072, 0.7888], ["O", 0.9779, 0.9586, 0.6562], ["O", 0.8113, 0.544, 0.9071], ["B", 0.0379, 0.7742, 0.7614], ["O", 0.6987, 0.3167, 0.8219], ["B", 0.5047, 0.8934, 0.9102], ["O", 0.3036, 0.4564, 0.9083], ["O", 0.5669, 0.4289, 0.9107], ["O", 0.1713, 0.6257, 0.927], ["O", 0.675, 0.4187, 0.8655], ["O", 0.0418, 0.8839, 0.7777], ["B", 0.8936, 0.3179, 0.9049], ["Al", 0.6575, 0.1609, 0.942], ["O", 0.9049, 0.4215, 0.737], ["O", 0.719, 0.3736, 0.6581], ["B", 0.3614, 0.9887, 0.8449], ["O", 0.8752, 0.6427, 0.8353], ["O", 0.6771, 0.6987, 0.9176], ["O", 0.6986, 0.8314, 0.9595], ["O", 0.811, 0.6222, 0.9591], ["O", 0.7833, 0.1213, 0.9605], ["B", 0.4337, 0.2449, 0.6813], ["O", 0.8685, 0.2431, 0.8805], ["O", 0.0211, 0.3935, 0.9169], ["O", 0.6443, 0.6528, 0.7105], ["O", 0.3019, 0.6936, 0.6574], ["B", 0.253, 0.5355, 0.7163], ["Al", 0.2881, 0.5364, 0.8727], ["Al", 0.3137, 0.9898, 0.6856], ["O", 0.259, 0.0761, 0.9635], ["Al", 0.8033, 0.4572, 0.9432], ["O", 0.2789, 0.3283, 0.9622], ["O", 0.3997, 0.1207, 0.9152], ["O", 0.0284, 0.1558, 0.7027], ["Al", 0.0111, 0.993, 0.8954], ["O", 0.5775, 0.7794, 0.8104], ["O", 0.23, 0.824, 0.9605], ["O", 0.5087, 0.9847, 0.6586]]}, "definitions": "The barrier for holes is the channel's valence edge less the insulator's, and that for electrons is the insulator's conduction edge less the channel's. By our own rule, the glass's valence edge passes over one filled level for every 20 anions, which in oxides usually puts it 0.2 to 0.7 eV under the highest, and with nitrogen can put it further. Its conduction edge passes over up to as many empty levels that are spread over fewer than ten atoms.", "run_times": ["r²SCAN and HSE06 on the channel's crystal (4 atoms): 11 s on 16 vCPUs (Intel Xeon).", "melt, quench and vibrations of the glass with PET-MAD, 6 runs (125 atoms): 1,230 to 2,895 s each on 4 vCPUs (AMD EPYC, Intel Xeon).", "r²SCAN relaxation of the glass in the DFT code, 6 runs (125 atoms): 151 to 278 s each on 16 vCPUs (AMD EPYC).", "levels of the glass in the DFT code, once with HSE06 and twice with dielectric-dependent PBE0, 6 runs (125 atoms): 172 to 465 s each on 16 vCPUs (AMD EPYC, Intel Xeon).", "melt and quench of the insulator on the channel with PET-MAD, 10 runs (307 atoms): 776 to 2,250 s each on 16 vCPUs (AMD EPYC, Intel Xeon).", "r²SCAN relaxation of the stack in the DFT code, 10 runs (397 atoms): 310 to 923 s each on 16 vCPUs (AMD EPYC)."]}